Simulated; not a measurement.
{"formula": "CaMnIrGe2", "space_group": "I-4m2", "property": "surface energy and work function", "of": {"face": "(0 0 1)", "terminations": ["half a plane of Ca, with Ge at 1.30 Å beneath it as cut", "half a plane of Ca, with Ge at 1.28 Å beneath it as cut"]}, "method": {"name": "r²SCAN on a slab", "program": "dft", "known_error": "In our r²SCAN tests on four faces of Fe and Ni, work functions were 0.25 to 1.0 eV too low, and Fe's mean surface energy matched measurement; other magnets' are untested."}, "notes": ["The slab was started in the crystal's magnetic order, and no other was tried at the face.", "The surface stress is rough: in our test on one face of a metal, it went from 0.8 to 1.9 N/m with the mesh and the thickness.", "The moments are sizes, for each element's outermost atoms, however deep those lie. Each is within a sphere whose radius is about 0.4 of its atom's shortest bond, so a change in that bond at the face changes the value by that alone.", "The cut leaves half of one plane on each side, and a face that ends in a whole plane can have very different values.", "The cut breaks 24.4 Ca–Ge (3.13 to 3.14 Å), 12.2 Ca–Ir (3.38 to 3.41 Å), 12.2 Ca–Mn (3.39 to 3.41 Å) and 6.1 Ge–Ge (2.58 Å) bonds per nm², for the two new faces together.", "The slab's two sides differ, so its energy and stress are their means, and any pair of numbers is in the order of the terminations.", "The slab is bare and stoichiometric. A learned potential (PET-OMat) chose its cut and starting positions, from which r²SCAN relaxed it. A reconstruction may have been missed, and no other thickness was tried.", "The values leave out spin–orbit coupling.", "The remaining notes are on the crystal's structure and ground state.", "A non-collinear magnetic order, of which none was calculated, may be lower.", "r²SCAN can give a metal moments that are too large, or that the real one lacks, and can choose the wrong order."], "caution": "The crystal's structure or ground state is in some doubt; see the notes after the results.", "values": {"mean_surface_energy_J_per_m2": 1.17, "work_function_eV": [2.3, 2.4], "mean_tensile_surface_stress_averaged_over_directions_N_per_m": 0.7, "outer_atoms_move_out_from_slab_middle_A": [{"Ca": -0.37}, {"Ca": -0.33}], "moment_within_spheres_of_topmost_atoms_μB": [{"Mn": 3.44}, {"Mn": 3.46}], "their_moment_within_spheres_in_the_crystal_μB": [{"Mn": 3.44}, {"Mn": 3.44}]}, "structure": {"cell": {"a": 4.05, "c": 10.919}, "sites": [["Ca", "2a", 0, 0, 0], ["Mn", "2c", 0, 0.5, 0.25], ["Ir", "2d", 0, 0.5, 0.75], ["Ge", "4e", 0, 0, 0.3821]], "relaxed_in": "r²SCAN", "starting_structure": "a calculated one from the Alexandria database", "slab": {"atoms": 40, "thickness_A": 10.9, "surface_cell": {"a": 8.09, "b": 8.11, "gamma": 90.0}}}, "ground_state": {"method": "r²SCAN", "program": "dft", "energy_above_hull_meV_per_atom": 3, "magnetic_order": "antiferromagnetic"}, "notes_on_the_results": {"notes": ["Another cut of this face gives 1.19 J/m², as the mean of its two sides.", "The remaining notes are on the crystal's structure and ground state.", "In its magnetic order, a distortion shifts atoms by up to 0.02 Å, which is averaged out in the structure that is given."]}, "run_times": {"this_property": ["The learned potential PET-OMat, first guess at the structure, which DFT may not use (10 atoms): 7 s on 4 vCPUs (AMD EPYC).", "The learned potential PET-OMat, screening and relaxations of candidate slabs, 4 runs: from 45 s (at most 96 atoms, 1 face) to 1.7 min (at most 96 atoms, 12 faces) on 16 vCPUs, summing to 4.8 min.", "r²SCAN relaxation in a fixed cell, 6 runs (spin-polarised, cell with vacuum): from 57 s (20 atoms, 45 k-points, 4 steps) to 9.4 min (40 atoms, 30 k-points, 5 steps) on 16 vCPUs, summing to 23 min.", "r²SCAN single point, 12 runs (spin-polarised): from 94 s (10 atoms, 1,176 k-points) to 6.4 min (20 atoms, 567 k-points) on 16 vCPUs, summing to 39 min.", "Together these used 18 vCPU-hours.", "These runs were for 6 cuts of its faces together."]}}